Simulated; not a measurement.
{"formula": "NbVPt2", "space_group": "P4/mmm", "property": "plasma frequency and Fermi velocity", "method": {"name": "r²SCAN", "program": "The DFT code and BoltzTraP2 26.3.1", "known_error": "In our tests on 28 metals, its plasma frequencies missed the measured ones by 13% in the median and were mostly too high, most of all in the magnets Fe and FeSn, at 1.7 and 2.6 times the measured."}, "notes": ["BoltzTraP2 interpolated the bands from 294 irreducible k-points. The sums over the Fermi surface are at 300 K, without spin–orbit coupling. The plasma frequency is Drude's, unscreened. All electrons are taken to have one mean free path λ, which isn't calculated. Correlations that make electrons heavier are left out."], "structure": {"cell": {"a": 3.872, "c": 4.029}, "sites": [["Nb", "1a", 0, 0, 0], ["V", "1c", 0.5, 0.5, 0], ["Pt", "2e", 0, 0.5, 0.5]], "relaxed_in": "r²SCAN", "starting_structure": "a calculated one from the Alexandria database"}, "values": {"plasma_frequency_eV": 5.82, "rms_fermi_velocity_1e5_m_per_s": 6.06, "resistivity_times_mean_free_path_1e-16_ohm_m2": 9.26, "lowest_plasma_frequency_eV": 5.8, "highest_plasma_frequency_eV": 5.83, "resistivity_times_mean_free_path_along_best_axis_1e-16_ohm_m2": 8.88, "resistivity_times_mean_free_path_along_worst_axis_1e-16_ohm_m2": 10.1}, "ground_state": {"method": "r²SCAN", "program": "dft", "energy_above_hull_meV_per_atom": 42, "magnetic_order": "none"}, "notes_on_the_results": {"notes": ["The plasma frequency is 5.83 eV in the ab plane and 5.80 along c, with a root mean square of 5.82. On their own k-mesh, these sums have 0.53 states per eV and atom at the Fermi level.", "The resistivity times λ is 8.88 × 10⁻¹⁶ Ω m² in the ab plane and 10.1 along c, with a harmonic mean of 9.26."]}, "run_times": {"this_property": ["r²SCAN single point with band energies, 3 runs (4 atoms, 686 k-points): from 10 s (bands at 128 k-points) to 12 s (bands at 320 k-points) on 4 vCPUs (AMD EPYC), summing to 34 s.", "BoltzTraP2, band interpolation and Boltzmann transport, 2 runs (4 atoms, 6 bands): 10 s (128 irreducible k-points) and 12 s (294 irreducible k-points) on 4 vCPUs (AMD EPYC).", "Together these used 3.7 vCPU-minutes."]}}